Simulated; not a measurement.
{"formula": "SrLa3O4Se3", "space_group": "Amm2", "property": "plasma frequency and Fermi velocity", "method": {"name": "r²SCAN", "program": "The DFT code and BoltzTraP2 26.3.1", "known_error": "In our tests on 28 metals, its plasma frequencies missed the measured ones by 13% in the median and were mostly too high, most of all in the magnets Fe and FeSn, at 1.7 and 2.6 times the measured."}, "notes": ["BoltzTraP2 interpolated the bands from 1060 irreducible k-points. The sums over the Fermi surface are at 300 K, without spin–orbit coupling. The plasma frequency is Drude's, unscreened. All electrons are taken to have one mean free path λ, which isn't calculated. Correlations that make electrons heavier are left out."], "caution": "Some of these results are doubtful; see the notes after them.", "values": {"plasma_frequency_eV": 2.97, "rms_fermi_velocity_1e5_m_per_s": 6.75, "resistivity_times_mean_free_path_1e-16_ohm_m2": 43.9, "lowest_plasma_frequency_eV": 0.17, "highest_plasma_frequency_eV": 5.05, "resistivity_times_mean_free_path_along_best_axis_1e-16_ohm_m2": 16.6, "resistivity_times_mean_free_path_along_worst_axis_1e-16_ohm_m2": null}, "structure": {"cell": {"a": 8.19, "b": 4.213, "c": 13.794}, "sites": [["Sr", "2a", 0, 0, 0], ["La", "2b", 0.5, 0, 0.0099], ["La", "4c", 0.2407, 0, 0.673], ["O", "2a", 0, 0, 0.5911], ["O", "2b", 0.5, 0, 0.5967], ["O", "4c", 0.2567, 0, 0.0932], ["Se", "2a", 0, 0, 0.316], ["Se", "4c", 0.3228, 0, 0.3537]], "relaxed_in": "r²SCAN", "starting_structure": "a calculated one, made by putting other elements into a structure from the Materials Project or the Crystallography Open Database and relaxing it with the learned potential PET-OMat"}, "ground_state": {"method": "r²SCAN", "program": "dft", "energy_above_hull_meV_per_atom": 46, "magnetic_order": "none"}, "notes_on_the_results": {"notes": ["The plasma frequency is 5.05 eV along a, 1.00 along b and 0.17 along c, with a root mean square of 2.97. On their own k-mesh, these sums have 0.16 states per eV and atom at the Fermi level.", "The resistivity times λ is 16.6 × 10⁻¹⁶ Ω m² along a, 125 along b and 4700 along c, with a harmonic mean of 43.9. A product of over 999 isn't given as a value, since it is only rough, and the k-mesh's noise can make it far too low.", "A plasma frequency under 0.2 eV may be mostly the k-mesh's noise.", "Its free electrons move almost only along one direction. Such a metal often opens a gap by a Peierls distortion, which needs a larger cell or less symmetry than the relaxation allows."]}, "run_times": {"this_property": ["r²SCAN single point with band energies, 7 runs (11 atoms, 240 k-points): from 17 s (bands at 68 k-points) to 77 s (bands at 1,060 k-points) on 16 vCPUs (AMD EPYC), summing to 4.3 min.", "BoltzTraP2, band interpolation and Boltzmann transport, 4 runs (11 atoms, 2 bands): from 2 s (68 irreducible k-points) to 6 s (1,060 irreducible k-points) on 4 vCPUs (AMD EPYC), summing to 14 s.", "Together these used 70 vCPU-minutes."]}}